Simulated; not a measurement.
{"formula": "VMn2Zn", "space_group": "P4/mmm", "property": "magnetocrystalline anisotropy and orbital moments", "method": {"name": "r²SCAN with spin–orbit coupling, in the projected form, by second variation, summed by tetrahedra", "program": "dft", "known_error": "On 20 ferromagnetic metals in our tests, given their measured structures and orders, it had the measured easy direction for 16 and the anisotropy constant within a factor of two for 10, but another order can reverse its sign. r²SCAN has no unique form for spins that can tilt. On 60 random magnets with small cells, in the DFT code but with smearing, older PAW data and coarser k-meshes, the spin–orbit part in its multicollinear form, which we trust less, differed from the projected form's by a median of 21%, and had the other sign for 6. In the projected form, second variation came within 10% of self-consistent runs for 56 of the 58 of those that had both."}, "notes": ["In the calculated order, spins are opposed in all of the Mn–V pairs at 2.63 Å and in none of the Mn–Mn pairs at 2.81 Å. The real crystal's pattern can be another.", "The anisotropy is for 0 K, and includes the dipolar energy. We haven't tested the orbital moments against measurements.", "The remaining notes are on the crystal's structure and ground state.", "r²SCAN can give a metal moments that are too large, or that the real one lacks, and can choose the wrong order.", "r²SCAN's large moments on Mn made several metals' volumes over 5% too large in our tests."], "values": {"anisotropy_constant_MJ_per_m3": -0.52, "anisotropy_energy_meV_per_magnetic_atom": -0.06, "easy_plane_at_right_angles_to": "c", "direction_is_clear_of_the_k_point_error": true, "orbital_moments_μB": {"spins along c": {"V": -0.02, "Mn": 0.008}, "spins along a": {"V": -0.022, "Mn": 0.006}}}, "structure": {"cell": {"a": 3.136, "c": 5.72}, "sites": [["V", "1a", 0, 0, 0], ["Mn", "2h", 0.5, 0.5, 0.2457], ["Zn", "1b", 0, 0, 0.5]], "relaxed_in": "r²SCAN", "starting_structure": "a calculated one from the Alexandria database"}, "ground_state": {"method": "r²SCAN", "program": "dft", "energy_above_hull_meV_per_atom": 0, "magnetic_order": "antiferromagnetic"}, "notes_on_the_results": {"notes": ["Spin–orbit coupling is added to the collinear state by second variation. In r²SCAN the spin moments within atomic spheres are V ±2.01, Mn ±3.59 μB. The magnetic atoms are taken to be those of V and Mn.", "The spins lie in the plane at right angles to c. Along c they cost 0.060 meV per magnetic atom more, so K = −0.52 MJ/m³, to within about 0.01 from the k-points and how they are summed.", "In meV per magnetic atom, the energy along a less that along c is made of −0.017 from spin–orbit coupling in second variation with smearing, +0.000 from removing the smearing and −0.043 from the dipolar fields between the atoms (without a sample's shape). Half the change in each element's spin–orbit energy is V −0.009, Mn +0.002, Zn −0.011. That splits what two elements cause together equally between them, and would add up to the first part if second order were exact.", "Orbital moments are means over a site's atoms, projected on orthogonalised (Löwdin) atomic orbitals, in second variation, and positive where parallel to the atom's spin.", "The dipolar part is summed over the spin density of the run without spin–orbit coupling. It leaves out each atom's field on itself, taking an atom to be all the points that lie nearest to it. With touching spheres as the atoms, it would be −0.041 meV per magnetic atom, in place of −0.043.", "In its projected form, r²SCAN sees the spin density only along the direction that is being tested, so a tilt of the spins away from that direction has no exchange field.", "The finest k-mesh has 3,456 points. The directions' energies are summed on it by tetrahedra, which have no smearing but converge more slowly with the k-mesh. The density, the spin and orbital moments and the elements' shares have a Gaussian smearing of 0.1 eV. The PAW data and the cutoff, of 528 eV, are the defaults of the DFT code."]}, "run_times": {"this_property": ["r²SCAN single point (8 atoms, 432 k-points, spin-polarised): 10 s on 4 vCPUs (Intel Xeon).", "NumPy and SciPy, dipolar sum over the spin density: 2 s on 4 vCPUs (Intel Xeon).", "r²SCAN single point with force-theorem magnetic anisotropy, continued from the converged state (8 atoms, 432 k-points, 3,456-point k-mesh for the non-self-consistent bands, spin-polarised): 2.4 min on 4 vCPUs (Intel Xeon).", "Together these used 10 vCPU-minutes."]}}